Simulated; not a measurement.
{"formula": "LaPd4CuZn2", "space_group": "R-3m", "property": "optical response and colour of a metal", "method": {"name": "r²SCAN", "program": "dft", "known_error": "In our tests on 21 metals, its reflectance near 633 nm missed the measured one by 4 percentage points in the median, but by 19 to 28 in copper, TiN and AuAl₂, and in an earlier test by 38 in VN."}, "notes": ["The spectrum is that of independent particles, without local fields or spin–orbit coupling. The free electrons' damping isn't calculated, but taken as 0.1 eV. The transitions between bands are smeared by 0.1 eV, and their lifetimes, which would smooth peaks and dips, are left out.", "A reflectance is a flat surface's at normal incidence, and the colour is that of its mirror reflection in daylight. They and ε are means over polarisations. The film is free-standing and has that mean ε, and the sunlight is AM1.5G. The sphere is far smaller than the wavelength, and a value for a range is a mean over photon energy.", "r²SCAN misplaces the f levels of La, so the transitions from or to them are unreliable.", "The lowest plasmon is taken as the first energy at which ε₁ rises through zero with an ε₂ under 2, or under 5 if that zero is sharp."], "structure": {"cell": {"a": 4.263, "c": 25.832}, "sites": [["La", "3a", 0, 0, 0], ["Pd", "6c", 0, 0, 0.1303], ["Pd", "6c", 0, 0, 0.4026], ["Cu", "3b", 0, 0, 0.5], ["Zn", "6c", 0, 0, 0.233]], "relaxed_in": "r²SCAN", "starting_structure": "a calculated one from the Alexandria database"}, "values": {"unscreened_plasma_energy_of_free_electrons_eV": 4.44, "polarisation_of_plasmon_and_onset": "none, as they are those of the mean ε", "lowest_plasmon_eV": null, "interband_onset_eV": null, "reflectance_percent": {"450 nm": 50, "550 nm": 59, "633 nm": 62, "650 nm": 63}, "permittivity_at_633_nm": {"ε1": -8.2, "ε2": 15}, "interband_ε2": {"0.5 eV": 91, "0.75 eV": 72, "1 eV": 42, "1.25 eV": 24, "1.5 eV": 23, "2 eV": 14, "3 eV": 11, "5 eV": 5.1}, "plasmonic_quality_−ε1/ε2_at_633_nm": 0.55, "colour_CIELAB": {"L*": 81, "a*": 0, "b*": 8, "C*": 8}, "sunlight_absorbed_by_an_opaque_piece_percent": 34, "daylight_through_a_10_nm_film_percent": 31, "width_of_hyperbolic_range_eV": 0.0, "absorption_of_a_small_sphere_in_water_um2_per_um3": {"400 to 700 nm": 21, "700 to 1350 nm": 4.6}, "mean_interband_ε2_from_800_to_2500_nm": 47}, "ground_state": {"method": "r²SCAN", "program": "dft", "energy_above_hull_meV_per_atom": 85, "magnetic_order": "none"}, "notes_on_the_results": {"notes": ["The free electrons' plasma energy is 4.44 eV (4.4 across c and 4.5 along c). The mean ε₁ first rises through zero at 7.68 eV, but with an ε₂ of 2.9 that is too damped to count as a plasmon. With such a loss a zero counts only if its width is under a fifth of its energy, and this one's width is 7.32 eV. The mean ε has no plasmon up to 24 eV.", "The mean ε₂ of the transitions between bands is already over 1 at 0.3 eV, the lowest energy that is looked at, so no onset is given.", "At 633 nm, depending on the polarisation, it reflects 65% across c and 56% along c, a contrast of 10 points by the unrounded values.", "The absorption of a small sphere of it in water has no strong, clear peak between 0.5 and 5 eV, but rises to 95 μm² per μm³ by 5 eV. The sphere's plasmon needs ε₁ near −3.5 and a small ε₂.", "From 5.94 eV to 6.75 eV, ε₁ is negative for one polarisation and positive for another, and that is the widest of several such stretches. But to count as hyperbolic it has to be larger in size than ε₂ in both, and no such range is 0.05 eV wide. Within that stretch it comes nearest at 6.08 eV, where ε is −0.98 + 3.4i across c and 0.51 + 3.7i along c."]}, "run_times": {"this_property": ["r²SCAN single point with independent-particle optics (8 atoms, 400 k-points, 137 bands, k·p interpolation between the k-points): 2.1 min on 4 vCPUs (Intel Xeon)."]}}